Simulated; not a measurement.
{"formula": "Cd2SnSiP4", "space_group": "I-4", "property": "point defect", "of": {"defect": "P vacancy"}, "method": {"name": "DD-RSH-CAM supercell at one k-point, with the atoms held where r²SCAN left them after a search in PBEsol, and corrected for its size", "program": "VASP 6.6.1, with our DFT code for the band gap and the permittivities, and pydefect 0.10.1 for the correction", "known_error": "Seven anion vacancies' levels were 0.2 eV from measured ones on average."}, "notes": ["Charges from +3 to −3 were calculated, in a supercell of 48 atoms whose images lie 10.7 Å apart. There, at one mean-value k-point, away from Γ, VASP relaxed 20 defect structures with PBEsol, and then, with r²SCAN, the best at each charge that the defect held. A relaxation stops, often at its first step in the second functional, once it is predicted to gain under 4 meV more in the first or 8 meV in the second, and that gain is counted. One that runs out of steps may have up to 50 meV left. The size correction (after Kumagai and Oba) uses a static permittivity of 12.7 to 13.0 by axis.", "VASP then ran DD-RSH-CAM on seven of the defect's structures and on the perfect cell, with the atoms held. Those are the states that were stable in r²SCAN or might become so, and the hybrid hasn't tested any other charge. The valence-band top is the perfect cell's highest level, moved by r²SCAN's step from its k-point to the true top, and the gap of 2.0 eV is DD-RSH-CAM's by our DFT code. These values leave out spin–orbit coupling, which hardly changes the ground state's gap. DD-RSH-CAM's share of exact exchange falls from 100% at short range to 10% at long range, which is the inverse of the crystal's electronic permittivity, and is half way between at 0.4 Å.", "The remaining notes are on the crystal's structure and ground state.", "The gap in r²SCAN is typically 20 to 30% too narrow, by our tests."], "caution": "Some of these results are doubtful; see the notes after them.", "values": {"host_band_gap_eV": 1.97, "stable_charges": [1, 0, -1], "transition_levels": [{"charges": "+1/0", "above_valence_band_eV": 1.02, "below_conduction_band_eV": 0.96}, {"charges": "0/-1", "above_valence_band_eV": 1.22, "below_conduction_band_eV": 0.76}]}, "structure": {"cell": {"a": 5.81, "c": 11.054}, "sites": [["Cd", "2a", 0, 0, 0], ["Cd", "2c", 0, 0.5, 0.25], ["Sn", "2b", 0, 0, 0.5], ["Si", "2d", 0, 0.5, 0.75], ["P", "8g", 0.2231, 0.2709, 0.6338]], "relaxed_in": "r²SCAN", "starting_structure": "a calculated one, made by putting other elements into a structure from the Materials Project or the Crystallography Open Database and relaxing it with the learned potential PET-OMat"}, "ground_state": {"method": "r²SCAN", "program": "our DFT code", "energy_above_hull_meV_per_atom": 4, "magnetic_order": "none"}, "notes_on_the_results": {"notes": ["As the Fermi level rises through the gap, the defect's charge goes from +1 to 0, then −1. (+1/0) lies 1.02 eV above the valence-band top and 0.96 eV below the conduction-band bottom. (0/−1) lies 1.22 eV above the valence-band top and 0.76 eV below the conduction-band bottom.", "Counting from the valence-band top, the study from r²SCAN's energies, in HSE06's gap of 2.0 eV, has (+1/0) at 0.96 eV; (0/−1) at 1.20 eV. That puts (+1/0) 1.00 eV and (0/−1) 0.75 eV below HSE06's conduction-band bottom.", "At a charge of +1, its nearest Si (at first 2.26 Å away) moves about 0.4 Å outwards, its nearest Sn (at first 2.52 Å away) moves about 0.5 Å inwards, and its 2 nearest Cd (at first 2.56 to 2.59 Å away) move about 0.25 Å outwards. At a charge of 0, with one unpaired electron and 37% of the atoms' spin on one Si, its nearest Si (at first 2.26 Å away) moves by under 0.05 Å on average, its nearest Sn (at first 2.52 Å away) moves about 0.5 Å inwards, and its 2 nearest Cd (at first 2.56 to 2.59 Å away) move about 0.25 Å outwards. At a charge of −1, its nearest Si (at first 2.26 Å away) moves about 0.15 Å inwards, its nearest Sn (at first 2.52 Å away) moves about 0.25 Å inwards, and its 2 nearest Cd (at first 2.56 to 2.59 Å away) move by up to 0.3 Å outwards and 0.9 Å inwards.", "The charge 0 is stable by only 0.10 eV, which is within this method's error, so it may not be stable at all."]}, "run_times": {"this_property": ["Our DFT code, r²SCAN DFPT permittivity and Born charges with their ground state (8 atoms, 75 k-points, 7×7×7 k-mesh for the density and further k-points of its own for the field's response): 35 s on 16 vCPUs (AMD EPYC).", "Our DFT code, RPA@r²SCAN dielectric matrix at one q-point with its ground state (8 atoms, 4 k-points, 778 empty bands, 150 eV screening cutoff): 14 s on 16 vCPUs (AMD EPYC).", "Our DFT code, DD-RSH-CAM single point (8 atoms, 4×4×4 k-mesh): 31 s on 16 vCPUs (AMD EPYC).", "Our DFT code, DD-RSH-CAM's screened stand-in single point with band energies (8 atoms, 4×4×4 k-mesh, bands at 2 k-points): 54 s on 16 vCPUs (AMD EPYC).", "Our DFT code, r²SCAN single point (8 atoms, 4×4×4 k-mesh): 9 s on 4 vCPUs (AMD EPYC).", "Our DFT code, HSE06 single point with band energies (8 atoms, 4×4×4 k-mesh, bands at 2 k-points): 47 s on 16 vCPUs (AMD EPYC).", "Our DFT code, r²SCAN single point with band energies (8 atoms, 5×5×5 k-mesh, bands at 4 k-points): 9 s on 4 vCPUs (AMD EPYC).", "Our DFT code, r²SCAN DFPT Γ-point phonons, permittivity and Born charges with their ground state (8 atoms, 75 k-points, 7×7×7 k-mesh for the density and further k-points of its own for the field's response): 45 s on 16 vCPUs (AMD EPYC).", "pydefect, finite-size charge corrections, 30 runs: 2 to 4 s each on 4 vCPUs, summing to 74 s.", "Its runs, timed or not, include those on the perfect crystal, and the semilocal search for the defect's structures."]}}